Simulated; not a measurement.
{"formula": "Nb3Br8", "space_group": "R-3m", "property": "the optical frequencies, with the atoms that move in each", "method": {"name": "lattice dynamics at Γ, starting from the crystal as relaxed in PBEsol", "program": "our DFT code", "run_in": "PBEsol", "as_run": ["Our DFT code calculated the vibrations at Γ by perturbation theory in PBEsol, for the relaxed crystal."], "in_general": "The harmonic frequencies at the zone centre of the primitive cell are calculated in the ground state's own method and magnetic order, for a metal or an insulator. They leave out the longitudinal shift, anharmonicity and the rest of the zone, so they can't show that a crystal is stable. Against 15 or more crystals' measurements, r²SCAN's and HSE06's highest frequency was typically 2 or 3% off, more if soft. Our DFT code gives the force constants, or VASP the forces on displaced atoms, from which our own scripts take them. The scripts impose the crystal's symmetry and the acoustic sum rule, and find the modes."}, "notes": ["Our DFT code calculated the vibrations at Γ by perturbation theory in PBEsol, for the relaxed crystal."], "caution": "Some of these results are doubtful; see the notes after them.", "structure": {"cell": {"a": 7.027, "c": 39.566}, "sites": [["Nb", "18h", 0.1355, 0.8645, 0.4164], ["Br", "6c", 0, 0, 0.2153], ["Br", "6c", 0, 0, 0.3671], ["Br", "18h", 0.1639, 0.8361, 0.953], ["Br", "18h", 0.1658, 0.8342, 0.5396]], "relaxed_in": "PBEsol", "starting_structure": "a measured one from the Crystallography Open Database"}, "values": {"lowest_optical_vibration_at_Γ_in_cm⁻¹": 15, "highest_vibration_at_Γ_without_the_longitudinal_shift_in_cm⁻¹": 310}, "notes_on_the_results": {"notes": ["Optical vibrations at Γ in cm⁻¹, each with the element that has the largest share of its kinetic energy: 15 (×2, 68% Br), 31 (69% Br), 67 (×2, 99% Br), 68 (×2, 99% Br), 82 (×2, 90% Br), 84 (×2, 90% Br), 87 (72% Br), 89 (72% Br), 115 (97% Br), 117 (97% Br), 117 (×2, 83% Br), 120 (×2, 85% Br), 121 (100% Br), 123 (100% Br), 132 (×2, 90% Br), 133 (×2, 90% Br), 140 (94% Br), 141 (93% Br), 143 (100% Br), 143 (100% Br), 145 (×2, 95% Br), 145 (×2, 95% Br), 160 (×2, 89% Br), 161 (×2, 87% Br), 167 (96% Br), 167 (96% Br), 180 (×2, 96% Br), 180 (×2, 96% Br), 194 (86% Br), 199 (88% Br), 207 (×2, 65% Nb), 208 (×2, 64% Nb), 220 (72% Nb), 221 (72% Nb), 252 (×2, 78% Nb), 252 (×2, 77% Nb), 276 (80% Nb), 277 (82% Nb), 284 (×2, 69% Nb), 285 (×2, 69% Nb), 304 (61% Nb), 310 (61% Nb). In a polar crystal these are the transverse frequencies.", "The lowest frequency is too near zero to tell whether the crystal would distort, since for such a vibration a real one under 20 cm⁻¹ can't be told from an imaginary one.", "Each element's frequency in cm⁻¹, if one of its atoms moved in every primitive cell, all in step, with the other atoms held, as a root mean square over sites and directions: Nb 224 and Br 149. The root mean square of all the frequencies at Γ, with the three acoustic ones as zero, is 172 cm⁻¹."], "on_the_method": {"caveats": ["The lowest frequency is too near zero to tell whether the crystal would distort, since for such a vibration a real one under 20 cm⁻¹ can't be told from an imaginary one."]}}, "run_times": {"this_calculation": ["Our DFT code, PBEsol DFPT Γ-point phonons with their ground state (22 atoms, 196 k-points): 68 min on 16 vCPUs (AMD EPYC)."]}}